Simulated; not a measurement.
{"formula": "Sc3TiPt4", "space_group": "I4/mmm", "property": "relaxed structure and formation energy", "method": {"name": "r²SCAN", "program": "our DFT code", "known_error": "On alloys and other crystals with few anions or none in our tests, it missed measured formation enthalpies by 0.05 eV per atom and volumes by 1.5% on average. Its competing phases and elements may have used any of our builds. Put on one zero, their energies agreed within 0.13 meV per atom in nine of ten, but about one magnetic run in fifty ended in another state."}, "notes": ["A learned potential took the relaxation's first steps, and DFT finished it. No distortion of lower symmetry was looked for, except any that an order of spins or orbitals brings, so the crystal may be unstable against one.", "The values with spin–orbit coupling rest on a further run, with no atom moved. All the others leave it out. In our tests on six compounds, our DFT code and VASP differed by 0.01 eV per atom on average in the coupling's effect on the formation energy.", "The hull is built from a list of measured and predicted phases of these elements, in the same method. Most of those were relaxed by a learned potential and then loosely by DFT, which in a few left the potential's cell as it was.", "In our tests the cohesive energies of 22 transition metals missed by 0.4 eV per atom on average, and a compound carries its elements' errors in proportion.", "The states at the Fermi level are averaged over about 0.1 eV.", "A label such as Sc1 counts that element's sites, in the structure's order.", "The formation energy is relative to hcp Sc (ferromagnetic in r²SCAN, unlike the real metal; the moments lower that metal by about 40 meV per Sc atom), ω-Ti (lower in r²SCAN than its usual form) and fcc Pt.", "Our list of phases has no other structure of this formula, so none was compared."], "values": {"formation_energy_eV_per_atom": -1.17, "energy_above_hull_meV_per_atom": 79, "cohesive_energy_eV_per_atom": 6.11, "band_gap_eV": 0.0, "states_at_fermi_level_per_eV_per_atom": 0.76, "unenhanced_sommerfeld_coefficient_mJ_per_K2_per_mol_of_atoms": 1.8, "density_g_per_cm3": 11.58, "volume_Å3_per_atom": 17.26, "magnetic_order": "none", "formation_energy_with_spin_orbit_eV_per_atom": -1.15, "band_gap_with_spin_orbit_eV": 0.0, "states_at_fermi_level_with_spin_orbit_per_eV_per_atom": 0.73, "dimensions_of_bonding": 3, "is_polar": false, "nearest_neighbours_Å": {"Sc–Pt": 2.77, "Ti–Pt": 2.77}, "neighbours": {"Sc1": "8 Pt at 2.77 Å, 2 Sc at 3.26 Å and 4 Ti at 3.26 Å", "Sc2": "8 Pt (4 at 2.86 and 4 at 2.88 Å), 1 Ti at 3.23 Å and 5 Sc at 3.26 Å", "Ti": "8 Pt at 2.77 Å and 6 Sc (2 at 3.23 and 4 at 3.26 Å)", "Pt": "6 Sc (2 at 2.77, 2 at 2.86 and 2 at 2.88 Å), 2 Ti at 2.77 Å and 5 Pt (1 at 3.08 and 4 at 3.26 Å)"}, "lowest_mixture_of_other_formulas": [{"formula": "Sc2TiPt3", "space_group": "Immm", "share_of_atoms": 0.75, "formation_energy_eV_per_atom": -1.225, "structure_is_from": "Alexandria"}, {"formula": "ScPt", "space_group": "Cmcm", "share_of_atoms": 0.25, "formation_energy_eV_per_atom": -1.32, "structure_is_from": "OQMD"}], "energy_above_that_mixture_meV_per_atom": 79}, "structure": {"cell": {"a": 4.614, "c": 12.973}, "sites": [["Sc", "2a", 0, 0, 0], ["Sc", "4e", 0, 0, 0.2514], ["Ti", "2b", 0, 0, 0.5], ["Pt", "8g", 0, 0.5, 0.1186]], "relaxed_in": "r²SCAN", "before_relaxation": {"source": "a calculated one from the Alexandria database", "space_group": "I4/mmm", "cell": {"a": 4.635, "c": 13.043}, "sites": [["Sc", "2a", 0, 0, 0], ["Sc", "4e", 0, 0, 0.2515], ["Ti", "2b", 0, 0, 0.5], ["Pt", "8g", 0, 0.5, 0.1192]]}}, "notes_on_the_results": {"notes": ["The ScPt in the mixture lies 15 meV per atom below a measured form, which is in space group Pm-3m (COD 1523662).", "No lower state came from starting with parallel or opposed spins."]}, "run_times": {"relaxation_and_ground_state": ["The learned potential PET-MAD, first guess at the structure, which DFT may not use (8 atoms): 9 s on 4 vCPUs (Intel Xeon).", "Our DFT code, r²SCAN single point, 9 runs: from 9 s (8 atoms, 243 k-points, light settings) to 32 s (16 atoms, 128 k-points, spin-polarised, light settings) on 4 vCPUs (AMD EPYC), summing to 2.2 min.", "Our DFT code, r²SCAN single point, 2 runs (16 atoms, spin-polarised, light settings): 13 s (128 k-points) and 19 s (144 k-points) on 16 vCPUs (AMD EPYC).", "Our DFT code, r²SCAN relaxation (8 atoms, 256 k-points, 4 steps): 13 s on 4 vCPUs (AMD EPYC).", "Our DFT code, r²SCAN relaxation (8 atoms, 800 k-points, 6 steps): 15 s on 16 vCPUs (AMD EPYC).", "Our DFT code, r²SCAN single point with band energies (8 atoms, 400 k-points, bands at 153 k-points): 18 s on 4 vCPUs (AMD EPYC).", "Our DFT code, r²SCAN single point with density of states (8 atoms, 147 k-points, 1,176-point k-mesh for the density of states): 20 s on 4 vCPUs (AMD EPYC).", "Our DFT code, r²SCAN+SOC single point with density of states (8 atoms, 147 k-points, 1,176-point k-mesh for the density of states): 19 s on 16 vCPUs (AMD EPYC).", "Together these used 30 vCPU-minutes."]}}